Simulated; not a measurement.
{"formula": "Sr4GaTaO8", "space_group": "Cmmm", "property": "spin–orbit splittings at the band edges", "method": {"name": "r²SCAN with spin–orbit coupling", "program": "dft", "known_error": "In our tests on 11 semiconductors with no atom heavier than tellurium, r²SCAN's split-off energies were typically 5% under the measured ones (in Carrier and Wei, arXiv:cond-mat/0403409), while its gaps are usually too narrow, and its spin splittings have had only one test against measurement (Sakano et al., arXiv:1205.3005)."}, "notes": ["The bands, and so the gap, were made self-consistent with spin–orbit coupling, with no atom moved.", "The crystal has an inversion, which with time reversal keeps every level twofold, so no band's spins are split.", "Coordinates of k are in the reciprocal axes of the conventional cell.", "The remaining notes are on the crystal's structure and ground state.", "In a wide-gap oxide of Ti, V, Nb, Ta, Mo or W, the gap in r²SCAN is typically 0 to 15% below the measured edge of absorption, by our tests."], "structure": {"cell": {"a": 5.564, "b": 12.619, "c": 5.555}, "sites": [["Sr", "4i", 0, 0.3515, 0], ["Sr", "4j", 0, 0.1446, 0.5], ["Ga", "2a", 0, 0, 0], ["Ta", "2c", 0.5, 0, 0.5], ["O", "4i", 0, 0.1589, 0], ["O", "4j", 0, 0.34, 0.5], ["O", "8o", 0.2508, 0, 0.2518]], "relaxed_in": "r²SCAN", "starting_structure": "a guess, made by putting other elements into another crystal's structure, and relaxing or resizing it with learned potentials"}, "values": {"r²SCAN_gap_without_the_coupling_eV": 4.12, "r²SCAN_gap_with_the_coupling_eV": 4.1, "valence_top_at": "zone-boundary point k = (0, 1, 0.5)", "conduction_bottom_at": "zone-boundary point k = (0, 0, 0.5)", "valence_spin_splitting_meV": 0, "valence_spin_splitting_coefficient_α_eV_Å": 0, "conduction_spin_splitting_meV": 0, "conduction_spin_splitting_coefficient_α_eV_Å": 0}, "ground_state": {"method": "r²SCAN", "program": "dft", "energy_above_hull_meV_per_atom": 0, "magnetic_order": "none"}, "notes_on_the_results": {"notes": ["Without the coupling, neither edge is a threefold level that lies clear of the other bands, so no split-off energy is given."]}, "run_times": {"this_property": ["r²SCAN+SOC single point with band energies (14 atoms, 48 k-points, with a search for the band edges over many further k-points): 14 s on 16 vCPUs (AMD EPYC)."]}}